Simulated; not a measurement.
{"formula": "CsNiNp2S4", "space_group": "Cmcm", "property": "orbital make-up of the electronic states", "method": {"name": "r²SCAN, with Löwdin's projections of the states", "program": "our DFT code", "known_error": "In our tests on 61 crystals, our DFT code and VASP agreed within 0.05 eV on a centre and 1 point on a share nine times in ten, but another choice of orbitals often changes a share by 10 to 60% of itself, and typically moves a centre by 0.1 eV, or by 0.3 for an early metal's d and 0.7 for a metal's p."}, "notes": ["Our DFT code projects the states on free atoms' orbitals, made orthogonal by Löwdin's method, and our own script averages over energy, so counts and shares are approximate.", "A shell's centre is the mean energy of the middle 80% of its filled states, over all its element's atoms, and its marks are the means around their 10% and 90% points. Its count includes its share of the bonds, so a formally empty shell has one too.", "Energies are from the Fermi level, and states are counted down to −12 eV, or −17 for Cs 5p, Np 6d and S 3p. A shell may have gaps between its marks, so its centre is a mean and needn't be a level. Weight in a distant band can pull a mark far out, and the centre too.", "In reality the 5f states of Np are much changed by spin–orbit coupling and by correlation, which are left out, so their figures are only a rough guide.", "Densities of states are of both spins, and are converged to about 5%, except beside narrow peaks and in dips. Those at the Fermi level are averaged over about 0.1 eV, so beside a steep edge they take in its tail.", "The empty d shell of Cs isn't projected on, though those of Ca, Sr and Ba are. So the other atoms' figures take in part of that weight, and can read up to about a fifth higher than they would beside one of those three.", "The rest of the states lies in shells that aren't named, such as most elements' outer s, or in no orbital, as between the atoms. Most metals' empty p shells aren't projected on, so their neighbours' counts and shares take in part of that weight.", "The d shell of Np is wide enough to take in part of the neighbours' states, so its weight in the filled states and at the Fermi level can be too high.", "These states are calculated without spin–orbit coupling, which would split Cs 5p.", "The remaining notes are on the crystal's structure and ground state.", "A partly filled 5f shell has several states in r²SCAN, and a calculation can end in one that is up to 0.1 eV per atom above the lowest, with another gap and another ranking of the magnetic orders. In our tests, r²SCAN's volumes for metals with moments on uranium, plutonium or americium ran from 6% too small to 15% too large.", "The ground state's moments on neptunium are the spins alone, without the orbital moments that spin–orbit coupling brings. The real moments on neptunium, and their order, may be quite different, and in many such metals they vanish.", "DFT can miss strong correlation in the 5f bands of neptunium, so the real states at the Fermi level may be quite different.", "Without a U, r²SCAN can turn an insulating sulfide or selenide with moments into a metal, as r²SCAN did GaV₄S₈ in our tests, though most such metals had no gap in HSE06 either.", "r²SCAN can give a metal moments that are too large, or that the real one lacks, and can choose the wrong order."], "structure": {"cell": {"a": 4.047, "b": 14.279, "c": 13.799}, "sites": [["Cs", "4c", 0, 0.0993, 0.25], ["Ni", "4c", 0, 0.8309, 0.25], ["Np", "8f", 0, 0.3646, 0.0582], ["S", "4a", 0, 0, 0], ["S", "4c", 0, 0.4063, 0.25], ["S", "8f", 0, 0.2569, 0.6111]], "relaxed_in": "r²SCAN", "starting_structure": "a calculated one from the Alexandria database"}, "values": {"filled_shells": {"Cs 5p": {"electrons_per_atom": 6.0, "centre_eV": -9.09, "lower_mark_eV": -9.4, "upper_mark_eV": -8.2}, "Ni 3d": {"electrons_per_atom": 8.8, "centre_eV": -1.72, "lower_mark_eV": -4.2, "upper_mark_eV": -0.6}, "Np 6d": {"electrons_per_atom": 2.1, "centre_eV": null, "lower_mark_eV": null, "upper_mark_eV": -1.3}, "Np 5f": {"electrons_per_atom": 4.2, "centre_eV": -0.96, "lower_mark_eV": -2.3, "upper_mark_eV": -0.5}, "S 3p": {"electrons_per_atom": 4.6, "centre_eV": -3.9, "lower_mark_eV": -5.3, "upper_mark_eV": -2.3}}, "states_at_the_fermi_level_per_eV_per_atom": 0.35, "mean_states_per_eV_per_atom_in_ranges_from_the_fermi_level": {"−1.5 to 0 eV": 1.15, "−0.3 to 0 eV": 0.36, "0 to 0.3 eV": 0.25, "0 to 1.5 eV": 0.62}, "shares_at_the_fermi_level_percent": {"Ni 3d": 39, "Np 5f": 33, "S 3p": 15, "Np 6d": 7, "the rest": 5}, "states_at_the_fermi_level_per_eV_per_atom_of_its_element": {"Ni 3d": 1.08, "Np 6d": 0.1, "Np 5f": 0.46, "S 3p": 0.11}}, "ground_state": {"method": "r²SCAN", "program": "our DFT code", "energy_above_hull_meV_per_atom": 18, "magnetic_order": "ferrimagnetic"}, "notes_on_the_results": {"notes": ["Part of Np 6d lies far down, among the s bands, which pull its lower mark down to −13.5 eV, and can pull its centre too, which comes out at −5.01 eV, so neither is given as a value.", "Within 1.5 eV of the Fermi level the density of states, per eV and atom and averaged over about 0.1 eV, is highest (2.43) at −1.05 eV. It stays above half of that from −1.28 to −0.63 eV. Within 1.5 eV of the Fermi level it is lowest (0.13) at +0.60 eV."]}, "run_times": {"this_property": ["Our DFT code, r²SCAN single point with density of states (16 atoms, 243 k-points, 1,445-point k-mesh for the density of states, spin-polarised): 2.6 min on 16 vCPUs (AMD EPYC)."]}}